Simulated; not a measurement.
{"material": "amorphous Ti₀.₈Ga₀.₂O₁.₉ on 4H-SiC", "family": "amorphous insulators on GaN and silicon carbide", "design": {"channel": "4H-SiC", "host": "Ti", "guest": "Ga", "share": 0.2, "nitrogen": 0}, "what": "one cell of amorphous Ti₀.₈Ga₀.₂O₁.₉", "formula": "Ga8Ti32O76", "method": "Quenched from the melt with the learned potential PET-MAD, which also gave the vibrations, and relaxed with its cell in r²SCAN (our DFT code). The gap with vibrations is from one snapshot, so its difference from the gap at rest is noisy. A gap is at Γ. It passes over one filled level for every 20 anions, and up to as many empty ones that are spread over fewer than ten atoms. The number of empty levels that are passed over is 0 in r²SCAN, 0 in HSE06, and in dielectric-dependent PBE0 0 at rest and 1 in the snapshot. So those four gaps may not all end on the same level. With no empty level passed over in each, and the same filled ones, the gaps would be 3.40, 4.60, 5.10 and 4.53 eV. Our DFT code is version 0.2.0, and VASP is version 6.6.1, in our patched build r10. PET-MAD gives forces in two ways, as the gradient of its energy and by a quicker direct prediction, which needn't agree with it. This cell was quenched with the gradient, and the glasses in the method's own check against measurements with the direct forces. The optical permittivity is from r²SCAN in VASP.", "check_against_measurements": {"summary": "Barriers for holes were compared with 18 photoemission values from three groups, mostly of simple oxides on GaN. A change of insulator within one group's values was 0.63 eV off, against 1.03 eV for predicting no change, but among the metal oxides alone it was hardly better than predicting no change. Barriers for electrons failed the same check (1.6 eV off, no better than no change), and oxynitrides, the interface's own dipole and the other properties are unchecked.", "properties": {"barrier for holes": {"bar": "missed, with an error in a change of 0.63 eV, where 0.5 was allowed and predicting no change gives 1.03", "least_change_taken_as_resolved": "0.65 eV"}}, "failed": {"barrier for electrons": "an error in a change of 1.63 eV, against a bar of 0.50 and 1.60 for predicting no change"}}, "known_limit": "Against 12 measured cases on GaN and SiC, ten of this method's conduction edges were within about 0.8 eV, as often high as low. MgO's was about 3 eV too low, and that of an oxide of Al and Ti 1.5 eV too high. So a change in the barrier for electrons between insulators was no better than predicting none.", "caveats": ["By our own rule, a cell is partly crystallised if its cations' strongest Bragg peak is over half a perfect crystal's. Glassy ones have 0.15 to 0.4 of it, and some lie between.", "The hybrid's gaps of these glasses can miss those of real films by about 2 eV either way. Silica's is 9.9 eV against a measured 8.9 (Afanas'ev and Stesmans, 2000), and MgO's barriers on GaN are 2.3 eV for holes and 0.1 for electrons, against a measured 1.2 and 2.8 (Supardan and colleagues, 2019)."], "quench_ps": 14.7, "partly_crystallised": false, "density_g_cm3": 3.645, "optical_permittivity_zz": 4.489, "gap_ev": {"r2scan": 3.396, "hse06": 4.599, "dielectric_dependent_pbe0": 5.103, "dielectric_dependent_pbe0_with_vibrations": 4.739}, "cations": {"Ga": {"anions_around": 4.375, "median_bond_angstrom": 1.881}, "Ti": {"anions_around": 5.219, "median_bond_angstrom": 1.905}}, "largest_force_left_ev_angstrom": 0.048, "structure_from_learned_potential": {"lattice_angstrom": [[11.516, 0.0, 0.0], [0.0, 11.516, 0.0], [0.0, 0.0, 11.516]], "sites_fractional": [["O", 0.9462, 0.6697, 0.5224], ["O", 0.2348, 0.0914, 0.2221], ["O", 0.9859, 0.2236, 0.1867], ["O", 0.5233, 0.7687, 0.0131], ["O", 0.4745, 0.5932, 0.4321], ["O", 0.1524, 0.2043, 0.9937], ["O", 0.5169, 0.6781, 0.6305], ["Ti", 0.8997, 0.5757, 0.6348], ["O", 0.814, 0.3615, 0.0615], ["O", 0.8653, 0.5265, 0.8968], ["O", 0.5426, 0.6739, 0.2081], ["O", 0.8157, 0.0699, 0.2229], ["O", 0.3572, 0.2422, 0.0674], ["O", 0.9913, 0.9405, 0.5706], ["Ti", 0.0376, 0.3105, 0.7174], ["O", 0.1879, 0.9557, 0.0091], ["Ti", 0.0702, 0.8419, 0.0525], ["Ti", 0.2026, 0.5668, 0.0115], ["O", 0.9177, 0.6343, 0.2705], ["O", 0.1705, 0.7252, 0.1057], ["O", 0.2486, 0.1535, 0.5154], ["Ti", 0.3802, 0.5656, 0.5596], ["Ti", 0.2873, 0.173, 0.345], ["Ti", 0.7529, 0.9858, 0.0881], ["Ti", 0.8127, 0.2366, 0.1694], ["O", 0.1841, 0.3018, 0.7758], ["Ti", 0.4508, 0.1065, 0.7898], ["O", 0.7105, 0.796, 0.517], ["O", 0.6568, 0.9747, 0.6272], ["Ga", 0.937, 0.9954, 0.2928], ["Ti", 0.0043, 0.2639, 0.3291], ["Ti", 0.186, 0.4551, 0.3661], ["O", 0.0043, 0.9177, 0.1683], ["O", 0.4337, 0.2743, 0.8322], ["O", 0.2832, 0.4571, 0.4964], ["O", 0.1673, 0.2811, 0.3509], ["Ga", 0.5861, 0.8329, 0.1551], ["O", 0.33, 0.8241, 0.2854], ["O", 0.6028, 0.404, 0.4226], ["O", 0.2855, 0.6959, 0.5639], ["Ti", 0.6559, 0.1362, 0.5614], ["O", 0.6985, 0.2824, 0.6142], ["Ga", 0.2039, 0.738, 0.2628], ["O", 0.031, 0.1955, 0.6075], ["O", 0.2162, 0.9506, 0.5282], ["Ga", 0.1704, 0.7995, 0.5179], ["O", 0.8202, 0.4762, 0.5107], ["O", 0.7564, 0.1091, 0.7831], ["O", 0.7052, 0.5892, 0.0671], ["Ti", 0.3574, 0.0443, 0.5585], ["Ti", 0.0861, 0.0654, 0.5372], ["Ti", 0.2704, 0.2791, 0.9043], ["Ga", 0.9485, 0.7421, 0.3821], ["O", 0.3435, 0.5666, 0.7276], ["O", 0.3242, 0.0927, 0.9063], ["O", 0.8442, 0.3223, 0.3148], ["O", 0.9346, 0.2731, 0.8289], ["Ti", 0.247, 0.6864, 0.7414], ["O", 0.0228, 0.0977, 0.3882], ["O", 0.6545, 0.2446, 0.1992], ["Ti", 0.6752, 0.4264, 0.5648], ["Ti", 0.9996, 0.8538, 0.7383], ["O", 0.379, 0.5655, 0.066], ["O", 0.797, 0.0768, 0.5049], ["O", 0.5586, 0.0146, 0.8408], ["O", 0.5721, 0.5363, 0.8907], ["Ti", 0.9824, 0.6353, 0.913], ["Ga", 0.8155, 0.6792, 0.1513], ["O", 0.1071, 0.9842, 0.7619], ["O", 0.1551, 0.6237, 0.8677], ["O", 0.7221, 0.5568, 0.3034], ["O", 0.2994, 0.8102, 0.8218], ["O", 0.3952, 0.0524, 0.393], ["Ti", 0.2475, 0.11, 0.0646], ["O", 0.9332, 0.6836, 0.7596], ["Ga", 0.8622, 0.4867, 0.352], ["O", 0.2716, 0.42, 0.9714], ["Ti", 0.5675, 0.5513, 0.31], ["O", 0.7343, 0.5621, 0.6834], ["O", 0.6811, 0.3396, 0.8706], ["Ti", 0.8168, 0.9285, 0.5446], ["O", 0.8449, 0.8967, 0.7111], ["O", 0.5411, 0.46, 0.6646], ["O", 0.7508, 0.8249, 0.1564], ["O", 0.4521, 0.8892, 0.5312], ["O", 0.403, 0.2682, 0.2963], ["Ti", 0.3677, 0.3939, 0.1298], ["O", 0.0012, 0.4584, 0.6693], ["O", 0.3373, 0.0096, 0.7181], ["Ti", 0.7462, 0.466, 0.9701], ["O", 0.0387, 0.8213, 0.8928], ["Ti", 0.7101, 0.9487, 0.8055], ["O", 0.5128, 0.4367, 0.2048], ["O", 0.4893, 0.132, 0.6294], ["O", 0.2466, 0.4324, 0.2088], ["O", 0.8726, 0.8825, 0.3873], ["O", 0.0992, 0.8018, 0.374], ["Ti", 0.5879, 0.8258, 0.6009], ["Ti", 0.5633, 0.283, 0.3168], ["Ti", 0.4346, 0.8982, 0.369], ["Ti", 0.7967, 0.2185, 0.8812], ["O", 0.0604, 0.5285, 0.0309], ["Ga", 0.5388, 0.3895, 0.8078], ["O", 0.7802, 0.9234, 0.9372], ["O", 0.0222, 0.4346, 0.3697], ["O", 0.9327, 0.7171, 0.0401], ["O", 0.1976, 0.6031, 0.3376], ["O", 0.1131, 0.7637, 0.6641], ["O", 0.5678, 0.8902, 0.3034], ["Ti", 0.5268, 0.6238, 0.0502], ["Ti", 0.6067, 0.6286, 0.7478], ["O", 0.6047, 0.989, 0.0952], ["O", 0.7969, 0.1405, 0.0199], ["Ti", 0.2355, 0.9561, 0.8435], ["O", 0.5978, 0.1692, 0.4227], ["O", 0.643, 0.7865, 0.7627]]}, "structure_after_r2scan": {"lattice_angstrom": [[11.378, 0.076, -0.274], [0.076, 11.305, 0.088], [-0.274, 0.088, 11.716]], "sites_fractional": [["O", 0.9776, 0.6669, 0.5212], ["O", 0.2349, 0.083, 0.219], ["O", 0.9841, 0.2288, 0.1853], ["O", 0.4958, 0.7905, 0.0241], ["O", 0.4972, 0.6063, 0.4413], ["O", 0.1479, 0.1864, 0.991], ["O", 0.5318, 0.6703, 0.6641], ["Ti", 0.9053, 0.5722, 0.6209], ["O", 0.8113, 0.3855, 0.0685], ["O", 0.7934, 0.5732, 0.8867], ["O", 0.5252, 0.6812, 0.2127], ["O", 0.8159, 0.0735, 0.217], ["O", 0.3542, 0.2371, 0.0697], ["O", 0.0015, 0.9223, 0.5715], ["Ti", 0.0325, 0.2985, 0.7184], ["O", 0.1914, 0.9364, 0.0051], ["Ti", 0.0569, 0.832, 0.056], ["Ti", 0.1999, 0.5686, 0.0096], ["O", 0.9226, 0.6371, 0.2722], ["O", 0.1566, 0.7123, 0.1154], ["O", 0.2456, 0.1432, 0.5091], ["Ti", 0.3998, 0.5498, 0.5535], ["Ti", 0.2882, 0.1637, 0.3402], ["Ti", 0.7469, 0.9951, 0.0843], ["Ti", 0.812, 0.2467, 0.1635], ["O", 0.179, 0.293, 0.7808], ["Ti", 0.4557, 0.1182, 0.7875], ["O", 0.723, 0.7827, 0.5318], ["O", 0.6625, 0.9693, 0.626], ["Ga", 0.9351, 0.9908, 0.2917], ["Ti", 0.0054, 0.2639, 0.3277], ["Ti", 0.1915, 0.4528, 0.3616], ["O", 0.0079, 0.9152, 0.1723], ["O", 0.4236, 0.2852, 0.8319], ["O", 0.3066, 0.444, 0.4831], ["O", 0.1699, 0.2773, 0.349], ["Ga", 0.5732, 0.8531, 0.1561], ["O", 0.3301, 0.8306, 0.279], ["O", 0.6134, 0.4081, 0.4095], ["O", 0.3, 0.6841, 0.5682], ["Ti", 0.6643, 0.1383, 0.5695], ["O", 0.7203, 0.2882, 0.6077], ["Ga", 0.2015, 0.7425, 0.2678], ["O", 0.034, 0.1772, 0.6142], ["O", 0.223, 0.9359, 0.5427], ["Ga", 0.1689, 0.7819, 0.5285], ["O", 0.8168, 0.4961, 0.496], ["O", 0.7463, 0.1216, 0.7686], ["O", 0.673, 0.5964, 0.0669], ["Ti", 0.3597, 0.0353, 0.5632], ["Ti", 0.0921, 0.0568, 0.5342], ["Ti", 0.2683, 0.271, 0.9127], ["Ga", 0.9536, 0.7429, 0.3841], ["O", 0.3504, 0.5325, 0.7227], ["O", 0.3345, 0.0864, 0.9167], ["O", 0.8469, 0.3272, 0.3124], ["O", 0.931, 0.2776, 0.83], ["Ti", 0.2798, 0.684, 0.7406], ["O", 0.0223, 0.094, 0.3875], ["O", 0.6541, 0.251, 0.2005], ["Ti", 0.676, 0.4303, 0.5602], ["Ti", 0.0085, 0.8435, 0.7395], ["O", 0.3698, 0.5593, 0.0673], ["O", 0.8033, 0.0764, 0.5123], ["O", 0.5619, 0.014, 0.8369], ["O", 0.5557, 0.5407, 0.8777], ["Ti", 0.9391, 0.6488, 0.9118], ["Ga", 0.796, 0.6775, 0.1628], ["O", 0.1153, 0.9651, 0.7771], ["O", 0.2239, 0.6401, 0.8822], ["O", 0.7234, 0.569, 0.2824], ["O", 0.3371, 0.8171, 0.8041], ["O", 0.3968, 0.045, 0.4003], ["Ti", 0.2467, 0.0907, 0.0626], ["O", 0.9303, 0.6798, 0.7467], ["Ga", 0.8654, 0.492, 0.3467], ["O", 0.2532, 0.4128, 0.9792], ["Ti", 0.567, 0.5548, 0.3108], ["O", 0.7383, 0.5469, 0.6738], ["O", 0.6776, 0.3443, 0.8721], ["Ti", 0.8236, 0.9245, 0.5493], ["O", 0.8595, 0.9115, 0.7161], ["O", 0.5265, 0.4388, 0.631], ["O", 0.738, 0.8312, 0.1551], ["O", 0.459, 0.8797, 0.5377], ["O", 0.4002, 0.2631, 0.2899], ["Ti", 0.3579, 0.3876, 0.1357], ["O", 0.9998, 0.4474, 0.6605], ["O", 0.3311, 0.0326, 0.7207], ["Ti", 0.7151, 0.4683, 0.9726], ["O", 0.0223, 0.8029, 0.898], ["Ti", 0.7173, 0.9586, 0.804], ["O", 0.5024, 0.4386, 0.214], ["O", 0.495, 0.1318, 0.6326], ["O", 0.2324, 0.4333, 0.2042], ["O", 0.8688, 0.8818, 0.388], ["O", 0.1049, 0.8058, 0.3792], ["Ti", 0.5981, 0.8149, 0.6099], ["Ti", 0.5643, 0.2821, 0.3161], ["Ti", 0.4382, 0.8896, 0.3749], ["Ti", 0.7896, 0.2266, 0.8747], ["O", 0.0425, 0.5412, 0.9689], ["Ga", 0.471, 0.4309, 0.7799], ["O", 0.7874, 0.9375, 0.94], ["O", 0.0277, 0.435, 0.3717], ["O", 0.9121, 0.7194, 0.0513], ["O", 0.2094, 0.6049, 0.3439], ["O", 0.1336, 0.747, 0.6804], ["O", 0.5672, 0.8994, 0.3048], ["Ti", 0.5083, 0.6405, 0.0586], ["Ti", 0.648, 0.6318, 0.7714], ["O", 0.597, 0.0067, 0.0903], ["O", 0.7884, 0.1567, 0.0187], ["Ti", 0.2556, 0.9493, 0.849], ["O", 0.599, 0.172, 0.4307], ["O", 0.6713, 0.7921, 0.7718]]}, "run_times": ["r²SCAN and HSE06 on the channel's crystal in our DFT code (8 atoms): 8 s on 16 vCPUs (Intel Xeon).", "melt and quench of the insulator on the channel with PET-MAD, 10 runs (267 atoms): 665 to 1,457 s each on 16 vCPUs (AMD EPYC, Intel Xeon).", "r²SCAN relaxation of the stack in our DFT code, 10 runs (363 atoms): 190 to 359 s each on 16 vCPUs (AMD EPYC, Intel Xeon).", "melt, quench and vibrations of the glass with PET-MAD, on its energy's gradient, 6 runs (116 atoms): 4,272 to 4,612 s each on 4 vCPUs (AMD EPYC).", "r²SCAN relaxation of the glass in our DFT code, 6 runs (116 atoms): 158 to 660 s each on 16 vCPUs (AMD EPYC).", "levels of the glass in our DFT code, once with HSE06 and twice with dielectric-dependent PBE0, 6 runs (116 atoms): 365 to 1,112 s each on 16 vCPUs (AMD EPYC, Intel Xeon)."]}